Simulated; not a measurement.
{"formula": "Rh2MnGe", "space_group": "I4/mmm", "property": "relaxed structure and ground state", "method": {"name": "revPBE", "program": "dft", "in_general": "The crystal is relaxed with density functional theory in a plane-wave PAW code, using revPBE, a GGA functional, with spin. DFT starts from a learned potential's guess (PET-MAD or PET-OMat) where that lies near the starting structure, and from the starting structure too where the guess goes far. A few collinear magnetic orders are tried wherever a moment survives, and the relaxation keeps the starting symmetry unless such an order lowers it. All this is at 0 K, for perfectly ordered crystals, without zero-point energy, spin–orbit coupling, a Hubbard U or long-range dispersion forces."}, "values": {"volume_Å3_per_atom": 14.17, "density_g_per_cm3": 9.77, "formation_energy_eV_per_atom": -0.452, "band_gap_eV": 0.0, "magnetic_order": "antiferromagnetic", "net_spin_moment_μB_per_formula_unit": 0.0, "largest_atomic_spin_moment_μB": 3.63}, "structure": {"cell": {"a": 4.09, "c": 6.778}, "sites": [["Rh", "4d", 0, 0.5, 0.25], ["Mn", "2a", 0, 0, 0], ["Ge", "2b", 0, 0, 0.5]], "relaxed_in": "revPBE", "starting_structure": "a calculated one from the Materials Project", "before_relaxation": {"space_group": "Fm-3m", "cell": {"a": 6.041}, "sites": [["Rh", "8c", 0.25, 0.25, 0.25], ["Mn", "4a", 0, 0, 0], ["Ge", "4b", 0.5, 0.5, 0.5]]}}, "notes_on_the_results": {"notes": ["Relaxed Rh₂MnGe: space group I4/mmm, 4 atoms in the primitive cell, 14.17 Å³ per atom, 9.77 g/cm³", "The crystal began in space group Fm-3m with 4 atoms in the primitive cell, and lost some of that symmetry.", "Neighbours: Rh has 4 Mn at 2.66 Å, 4 Ge at 2.66 Å and 4 Rh at 2.89 Å [cuboctahedron]. Mn has 8 Rh at 2.66 Å and 4 Ge at 2.89 Å [cuboctahedron]. Ge has 8 Rh at 2.66 Å and 4 Mn at 2.89 Å [cuboctahedron].", "Formation energy: −0.452 eV per atom, from fcc Rh (space group Fm-3m), α-Mn (space group I-43m, taken as ferrimagnetic, unlike the real metal) and Ge (space group Fd-3m).", "Magnetism: antiferromagnetic, with no net moment. Spins are parallel out to 4.09 Å, and opposed in all of the Mn–Mn pairs at 4.46 Å and in none at 5.78 Å. The spins form alternating (001) layers, 3.4 Å apart. In the usual cubic axes of the undistorted crystal, they are (100) layers. The moments within atomic spheres, whose radii are about 0.4 of each atom's shortest bond and so grow with it, are Mn ±3.63, Ge ±0.05 μB.", "This is the lowest state found from six collinear starts. On the structure relaxed from parallel spins, rougher runs with fewer k-points give the states these energies in meV per Mn, by the share of Mn–Mn pairs that are opposed: parallel, 0; 1/4 at 4.32 Å and half at 6.11 Å, +44; 2/3 at 4.32 Å and 1/3 at 6.11 Å, +58; this order (2/3 at 4.32 Å and none at 6.11 Å), +71. With each relaxed and with the full k-points, this state lies 50 meV per Mn below parallel spins. The list leaves out further states, from +71 up.", "This order ends lower than in the list, after a relaxation that strains the crystal by up to 10.4%.", "Band gap (revPBE): none, so it is a metal. Its electrons could fill whole bands, but these overlap the next by at least 1.03 eV. The density of states at the Fermi level, averaged over about 0.1 eV, is 0.24 per eV per atom."]}, "run_times": {"this_calculation": ["revPBE single point, 10 runs (spin-polarised): from 6 s (4 atoms, 8×8×8 k-mesh, light settings) to 25 s (8 atoms, 720 k-points) on 4 vCPUs (Intel Xeon), summing to 2.4 min.", "revPBE relaxation, 5 runs (spin-polarised): from 13 s (4 atoms, 9×9×9 k-mesh, 4 steps) to 37 s (8 atoms, 384 k-points, 5 steps) on 4 vCPUs (Intel Xeon), summing to 2.3 min.", "revPBE relaxation (8 atoms, 720 k-points, spin-polarised, 4 steps): 11 s on 16 vCPUs (Intel Xeon).", "revPBE single point (4 atoms, 8×8×8 k-mesh, spin-polarised, light settings): 7 s on 4 vCPUs (Intel Xeon).", "revPBE single point with band energies (8 atoms, 720 k-points, bands at 193 k-points, spin-polarised): 21 s on 16 vCPUs (Intel Xeon).", "Together these used 28 vCPU-minutes."]}}